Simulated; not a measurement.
{"formula": "C14H8Cl2FeN5S2", "space_group": "P-1", "property": "electric field gradients and quadrupole couplings", "method": {"name": "r²SCAN+rVV10", "program": "dft", "known_error": "In our tests on 74 crystals, none a known magnet or with a U, 83 quadrupole couplings lay typically 10% from the measured ones, but small ones can be far off, and in four salts with nearly degenerate d orbitals Fe's Mössbauer splittings were mostly 1.6 to 3 times too large."}, "notes": ["The gradients are for atoms at rest. Vzz is the tensor's principal value of largest size. A coupling is the size of eQVzz/h, for the isotope's tabulated quadrupole moment Q (Stone, IAEA, INDC(NDS)-0833, 2021). A site's number counts its element's sites in the structure's order.", "The gradients are those of the magnetic state, whose order, uneven filling of the orbitals or slight distortion can give a site a gradient or an asymmetry that the structure's symmetry forbids. Where it makes a site's atoms differ, the largest is given. An NQR line leaves out the hyperfine field of that order, which would split it.", "Our tests had no ²H, and no ¹⁴N in a molecule. Where water or a CH₃, NH₃ or NH₄ group turns, a measured coupling is an average, and can be far smaller.", "The remaining notes are on the crystal's structure and ground state.", "Without a U, the gap in r²SCAN+rVV10 of a compound with moments on an open d shell can be several times too narrow.", "r²SCAN+rVV10 can choose the wrong magnetic order, or give one to a crystal that really has none."], "caution": "Some of these results are doubtful; see the notes after them.", "structure": {"cell": {"a": 7.255, "b": 8.165, "c": 15.96, "alpha": 104.35, "beta": 89.24, "gamma": 116.15}, "sites": [["Fe", "2i", 0.0903, 0.1911, 0.328], ["C", "2i", 0.0071, 0.2534, 0.1535], ["C", "2i", 0.0369, 0.1755, 0.6205], ["C", "2i", 0.1119, 0.8483, 0.9318], ["C", "2i", 0.1293, 0.7858, 0.003], ["C", "2i", 0.1473, 0.3668, 0.6373], ["C", "2i", 0.1577, 0.0538, 0.8495], ["C", "2i", 0.1714, 0.2354, 0.7566], ["C", "2i", 0.2166, 0.0388, 0.9333], ["C", "2i", 0.2249, 0.535, 0.2535], ["C", "2i", 0.2577, 0.9209, 0.0761], ["C", "2i", 0.3452, 0.1743, 0.0059], ["C", "2i", 0.3531, 0.6175, 0.3926], ["C", "2i", 0.3646, 0.112, 0.0775], ["C", "2i", 0.4363, 0.7932, 0.3794], ["N", "2i", 0.0254, 0.8741, 0.7974], ["N", "2i", 0.051, 0.1016, 0.687], ["N", "2i", 0.1209, 0.436, 0.1742], ["N", "2i", 0.224, 0.2173, 0.8329], ["N", "2i", 0.2339, 0.4729, 0.3223], ["H", "2i", 0.0598, 0.9176, 0.4391], ["H", "2i", 0.0438, 0.6382, 0.002], ["H", "2i", 0.1577, 0.4554, 0.5955], ["H", "2i", 0.2747, 0.8778, 0.1333], ["H", "2i", 0.3754, 0.5866, 0.4527], ["H", "2i", 0.4262, 0.3226, 0.0071], ["H", "2i", 0.4632, 0.213, 0.1357], ["H", "2i", 0.4632, 0.0726, 0.5759], ["S", "2i", 0.2732, 0.4594, 0.7402], ["S", "2i", 0.3647, 0.7785, 0.2752], ["Cl", "2i", 0.1025, 0.7551, 0.5696], ["Cl", "2i", 0.3929, 0.2187, 0.3787]], "relaxed_in": "r²SCAN+rVV10", "starting_structure": "a measured one from the Crystallography Open Database"}, "values": {"sites": {"Fe": {"Vzz_1e21_V_per_m2": 2.24, "asymmetry": 0.11}, "C1": {"Vzz_1e21_V_per_m2": -2.5, "asymmetry": 0.99}, "C2": {"Vzz_1e21_V_per_m2": -2.45, "asymmetry": 0.32}, "C3": {"Vzz_1e21_V_per_m2": 2.53, "asymmetry": 0.53}, "C4": {"Vzz_1e21_V_per_m2": 3.07, "asymmetry": 0.08}, "C5": {"Vzz_1e21_V_per_m2": -2.53, "asymmetry": 0.17}, "C6": {"Vzz_1e21_V_per_m2": -2.5, "asymmetry": 0.99}, "C7": {"Vzz_1e21_V_per_m2": -1.21, "asymmetry": 0.38}, "C8": {"Vzz_1e21_V_per_m2": 2.47, "asymmetry": 0.54}, "C9": {"Vzz_1e21_V_per_m2": -1.18, "asymmetry": 0.42}, "C10": {"Vzz_1e21_V_per_m2": 3.14, "asymmetry": 0.04}, "C11": {"Vzz_1e21_V_per_m2": 3.13, "asymmetry": 0.08}, "C12": {"Vzz_1e21_V_per_m2": -2.52, "asymmetry": 0.37}, "C13": {"Vzz_1e21_V_per_m2": 3.1, "asymmetry": 0.03}, "C14": {"Vzz_1e21_V_per_m2": -2.4, "asymmetry": 0.25}, "N1": {"Vzz_1e21_V_per_m2": 4.79, "asymmetry": 0.15, "isotope": "14N", "quadrupole_coupling_size_MHz": 2.37, "highest_NQR_line_MHz": 1.86}, "N2": {"Vzz_1e21_V_per_m2": -4.38, "asymmetry": 0.73, "isotope": "14N", "quadrupole_coupling_size_MHz": 2.17, "highest_NQR_line_MHz": 2.02}, "N3": {"Vzz_1e21_V_per_m2": -8.33, "asymmetry": 0.28, "isotope": "14N", "quadrupole_coupling_size_MHz": 4.12, "highest_NQR_line_MHz": 3.38}, "N4": {"Vzz_1e21_V_per_m2": -8.31, "asymmetry": 0.29, "isotope": "14N", "quadrupole_coupling_size_MHz": 4.11, "highest_NQR_line_MHz": 3.38}, "N5": {"Vzz_1e21_V_per_m2": -4.38, "asymmetry": 0.74, "isotope": "14N", "quadrupole_coupling_size_MHz": 2.17, "highest_NQR_line_MHz": 2.02}, "H1": {"Vzz_1e21_V_per_m2": 2.89, "asymmetry": 0.07, "isotope": "2H", "quadrupole_coupling_size_MHz": 0.199, "highest_NQR_line_MHz": 0.153}, "H2": {"Vzz_1e21_V_per_m2": 2.97, "asymmetry": 0.04, "isotope": "2H", "quadrupole_coupling_size_MHz": 0.205, "highest_NQR_line_MHz": 0.156}, "H3": {"Vzz_1e21_V_per_m2": 2.89, "asymmetry": 0.07, "isotope": "2H", "quadrupole_coupling_size_MHz": 0.2, "highest_NQR_line_MHz": 0.153}, "H4": {"Vzz_1e21_V_per_m2": 2.9, "asymmetry": 0.06, "isotope": "2H", "quadrupole_coupling_size_MHz": 0.201, "highest_NQR_line_MHz": 0.153}, "H5": {"Vzz_1e21_V_per_m2": 2.86, "asymmetry": 0.09, "isotope": "2H", "quadrupole_coupling_size_MHz": 0.197, "highest_NQR_line_MHz": 0.152}, "H6": {"Vzz_1e21_V_per_m2": 2.89, "asymmetry": 0.04, "isotope": "2H", "quadrupole_coupling_size_MHz": 0.2, "highest_NQR_line_MHz": 0.152}, "H7": {"Vzz_1e21_V_per_m2": 2.9, "asymmetry": 0.06, "isotope": "2H", "quadrupole_coupling_size_MHz": 0.2, "highest_NQR_line_MHz": 0.153}, "H8": {"Vzz_1e21_V_per_m2": 2.93, "asymmetry": 0.07, "isotope": "2H", "quadrupole_coupling_size_MHz": 0.202, "highest_NQR_line_MHz": 0.155}, "S1": {"Vzz_1e21_V_per_m2": 15.4, "asymmetry": 0.5, "isotope": "33S", "quadrupole_coupling_size_MHz": 25.8, "highest_NQR_line_MHz": 13.4}, "S2": {"Vzz_1e21_V_per_m2": 15.4, "asymmetry": 0.49, "isotope": "33S", "quadrupole_coupling_size_MHz": 25.8, "highest_NQR_line_MHz": 13.4}, "Cl1": {"Vzz_1e21_V_per_m2": 8.72, "asymmetry": 0.09, "Vzz_axis": "towards a neighbouring Fe", "isotope": "35Cl", "quadrupole_coupling_size_MHz": 17.2, "highest_NQR_line_MHz": 8.63}, "Cl2": {"Vzz_1e21_V_per_m2": 8.71, "asymmetry": 0.29, "Vzz_axis": "towards a neighbouring Fe", "isotope": "35Cl", "quadrupole_coupling_size_MHz": 17.2, "highest_NQR_line_MHz": 8.72}}}, "ground_state": {"method": "r²SCAN+rVV10", "program": "dft", "energy_above_hull_meV_per_atom": 272, "magnetic_order": "antiferromagnetic"}, "notes_on_the_results": {"notes": ["Where the asymmetry is near 1, Vzz's sign and axis say little."]}, "run_times": {"this_property": ["r²SCAN+rVV10 single point with electric field gradients (128 atoms, 36 k-points, spin-polarised): 47 min on 32 vCPUs (Intel Xeon).", "r²SCAN+rVV10 single point with electric field gradients (128 atoms, 36 k-points, spin-polarised): 7.0 min on 16 vCPUs (Intel Xeon).", "r²SCAN+rVV10 single point with electric field gradients, with its SCF unconverged (128 atoms, 36 k-points, spin-polarised): 26 min on 16 vCPUs (Intel Xeon).", "r²SCAN+rVV10 single point, with its SCF unconverged (128 atoms, 36 k-points, spin-polarised): 36 min on 16 vCPUs (Intel Xeon).", "r²SCAN+rVV10 single point (128 atoms, 36 k-points, spin-polarised): 23 min on 32 vCPUs (AMD EPYC).", "Together these used 56 vCPU-hours."]}}